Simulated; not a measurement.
{"subject": "Diffusion of Rh along the Σ5 (210)[001] symmetric tilt boundary of Mo (bcc)", "series": ["Solutes and the host's own atoms diffusing along the Σ5 (210)[001] symmetric tilt boundary of Mo (bcc), in which the moving element changes", "Diffusion of Rh along grain boundaries of Mo (bcc), in which the boundary changes", "Diffusion of Rh along the Σ5 (210)[001] symmetric tilt boundary of metals, in which the host changes"], "method": "Plane-wave PAW r²SCAN, at a cutoff of 450 eV, with no spin–orbit coupling, zero-point energy, tunnelling or entropy. The periodic cell has 146 sites and one defect, 7.0 Å from its images. Its size is fixed, as are the atoms at its second boundary, 13.1 Å away. The perfect crystal's cell has 128 sites, and meshes that are about as dense. A learned potential proposed the defect's forms and the hops between them, some of several atoms at once, within about 4.5 Å of the boundary. An optimiser of ours then relaxed on r²SCAN's forces the forms that might be lowest, and the forms and saddles of the lowest routes, aiming at 0.03 eV/Å, on 4 k-points and with a Gaussian smearing of 0.25 eV. Those runs had no spin. It passed by those of the host's hops that the potential, corrected by the case's DFT results, put about 0.3 eV or more under their route's top. Hops in which atoms pass from site to site in a ring round the cell were left out. Each relaxed hop was traced from end to end, in steps that move no atom by more than about 1 Å, so a short one may have no points but its ends and its top. No frequencies were calculated. Each energy is a single point on 24 k-points, with a search for lower electronic states, extrapolated from a smearing of 0.15 eV. There the program solves a few k-points and interpolates to the rest, and the search's trials take a coarser mesh. The other methods are such single points on r²SCAN's deciding structures, on 24 k-points, scaled to their own volume of Mo: PBEsol (360 eV, lengths × 0.9932) and RPBE (360 eV, lengths × 1.008). Lengths, charges and moments are r²SCAN's. A route is a chain of hops that carries Rh on without end, at least partly along the named direction, and its migration barrier is its highest point over that defect's lowest form. A guest and its vacancy or extra atom travel together, within about half the cell's width, so routes on which they part are left out. Each activation energy counts from the lowest state in its own cell, so where the boundary binds the mover it can have a higher one than the crystal and still carry more. An activation energy adds the cost of forming that defect from the lowest state of Rh in the same cell, with the host's atoms taken from or given to the perfect crystal.", "known_errors": "In random cases without a gap, a second search, twice as hard and on another potential, changed the easiest direction's value by 0.03 eV on average (2% of the mean value), and by over 0.1 eV in 4 of 32, and the other direction's by 0.02 eV on average (1% of the mean value), and by over 0.1 eV in 3 of 32. In tests, mostly of metals' grain boundaries, a new search in a cell of about twice the area changed the easiest direction's value by 0.15 eV on average (8% of the mean value), and by over 0.1 eV in 7 of 12, and the other direction's by 0.13 eV on average (6% of the mean value), and by over 0.1 eV in 3 of 11. One ordered boundary or interface at 0 K isn't a real one, which is more disordered and has many routes.", "lab_check": "This sort missed its lab check, of activation energies in metals. Differences between guests in one metal were off by 0.41 eV, or 148% of their measured size. Differences between metals' self-diffusion were off by 0.50 eV, or 54% of their measured size. Most guests' measurements are of the triple product, which includes segregation, and were compared with the route's top over the guest in the perfect crystal. The median of three of our higher-energy boundaries stood for a polycrystal. Each was taken in its easiest direction, though a real polycrystal needs the harder ones too.", "clean_boundary": {"method": "r²SCAN", "crystal": "bcc", "sigma": 5, "disorientation_deg": 36.87, "energy_J_m2": 2.16, "excess_volume_A": 0.24, "work_of_separation_J_m2": 4.6, "roomiest_hole_radius_A": 2.07, "roomiest_hole_radius_in_the_bulk_A": 1.76, "repeat_in_coincidence_cells": 4, "found_by": "A search of 8,089 trials on interatomic potentials, ranked by the learned PET-MAD, varied the grains' slide, the boundary's number of atoms and its repeat, at the crystal's composition. r²SCAN relaxed the lowest candidates, and this is the lowest of those that ended soundly, or the simplest that ties with it. Another form lies within 3% of its energy."}, "doubts": ["Some of these results are doubtful; see the notes after them."], "in_the_perfect_crystal": [{"defect": "Rh on a site", "searched": {"PET-MAD": {"starts": 5, "forms": 1}, "r²SCAN": {"forms": 1}}, "forms": [{"form": "A", "Rh": {"neighbours_A": {"Mo": [2.76, 2.76, 2.76, 2.76, 2.77, 2.77, 2.77, 2.77, 3.1, 3.1, 3.1, 3.11, 3.11, 3.11]}, "next_atom_beyond_those_A": 4.45, "Voronoi_volume_A3": 15.9, "from_the_nearest_Mo_site_A": 0.0, "Bader_charge_e": -0.96}, "over_the_lowest_form_eV": {"r²SCAN": 0.0}}], "lowest_form_over_the_lowest_state_of_Rh_here_eV": {"r²SCAN": 0.0, "PBEsol": 0.0, "RPBE": 0.0}}, {"defect": "Rh in place of Mo, with one Mo vacancy", "searched": {"PET-MAD": {"starts": 25, "forms": 6, "paths": 15}, "r²SCAN": {"forms": 2, "paths": 2, "further_tops_looked_at": 1}}, "forms": [{"form": "A", "Rh": {"neighbours_A": {"Mo": [2.73, 2.73, 2.73, 2.75, 2.76, 2.76, 2.76, 3.07, 3.08, 3.08, 3.13, 3.13, 3.13]}, "next_atom_beyond_those_A": 4.41, "Voronoi_volume_A3": 17.2, "from_the_nearest_Mo_site_A": 0.03, "Bader_charge_e": -0.92}, "emptiest_Mo_site_before_it_was_emptied": {"neighbours_A": {"Mo": [2.73, 2.73, 2.73, 2.73, 2.73, 2.73, 2.73, 2.73, 3.15, 3.15, 3.15, 3.15, 3.15, 3.15]}, "next_atom_beyond_those_A": 4.46, "Voronoi_volume_A3": 15.6}, "nearest_atom_to_that_site_now_A": 2.67, "Rh_to_that_A": 2.7, "over_the_lowest_form_eV": {"r²SCAN": 0.0}}, {"form": "B", "Rh": {"neighbours_A": {"Mo": [2.73, 2.73, 2.73, 2.73, 2.78, 2.78, 2.78, 2.78, 3.1, 3.1, 3.1, 3.11, 3.16]}, "next_atom_beyond_those_A": 4.4, "Voronoi_volume_A3": 16.2, "from_the_nearest_Mo_site_A": 0.03, "Bader_charge_e": -1.03}, "emptiest_Mo_site_before_it_was_emptied": {"neighbours_A": {"Mo": [2.73, 2.73, 2.73, 2.73, 2.73, 2.73, 2.73, 2.73, 3.15, 3.15, 3.15, 3.15, 3.15, 3.15]}, "next_atom_beyond_those_A": 4.46, "Voronoi_volume_A3": 15.6}, "nearest_atom_to_that_site_now_A": 2.71, "Rh_to_that_A": 3.12, "over_the_lowest_form_eV": {"r²SCAN": 0.4}}], "lowest_form_over_the_lowest_state_of_Rh_here_eV": {"r²SCAN": 2.57, "PBEsol": 2.52, "RPBE": 2.31}, "main_hops": [{"hop": 1, "between_forms": ["A", "A"], "atoms_that_move_A": [["Rh", 2.67]], "Rh_at_the_top": {"neighbours_A": {"Mo": [2.66, 2.66, 2.66, 2.66, 2.66, 2.66]}, "next_atom_beyond_those_A": 3.35, "Voronoi_volume_A3": 19.1, "Bader_charge_e": -0.73}, "top_over_its_two_ends_eV": {"r²SCAN": [0.95, 0.95]}, "top_over_the_lowest_form_eV": {"r²SCAN": 0.95}}, {"hop": 2, "between_forms": ["A", "B"], "atoms_that_move_A": [["Mo", 2.66]], "Mo_at_the_top": {"neighbours_A": {"Mo": [2.63, 2.63, 2.67, 2.68, 2.73], "Rh": [2.64]}, "next_atom_beyond_those_A": 3.27, "Voronoi_volume_A3": 19.2, "Bader_charge_e": 0.23}, "top_over_its_two_ends_eV": {"r²SCAN": [1.31, 0.91]}, "top_over_the_lowest_form_eV": {"r²SCAN": 1.31}}], "lowest_route_in_any_direction": {"hops_in_a_repeat": 5, "repeat_A": 2.74, "highest_hop": 2, "migration_barrier_eV": {"r²SCAN": 1.31, "PBEsol": 1.18, "RPBE": 1.15}}}, {"defect": "Rh as an interstitial, or on a site beside an interstitial Mo atom", "not_calculated": "The learned potential put this defect's forms, and any routes that it found, over 1 eV above another's."}], "at_the_boundary": [{"defect": "Rh on a site", "searched": {"PET-MAD": {"starts": 43, "forms": 28}, "r²SCAN": {"forms": 3}}, "forms": [{"form": "A", "Rh": {"height_A": 0.5, "neighbours_A": {"Mo": [2.54, 2.54, 2.59, 2.61, 2.67, 2.73, 2.76, 2.76, 2.88, 2.99]}, "next_atom_beyond_those_A": 3.68, "Voronoi_volume_A3": 15.1, "from_the_nearest_Mo_site_A": 0.63, "Bader_charge_e": -1.02}, "over_the_lowest_form_eV": {"r²SCAN": 0.0}}, {"form": "B", "Rh": {"height_A": 0.49, "neighbours_A": {"Mo": [2.52, 2.55, 2.57, 2.63, 2.67, 2.73, 2.76, 2.77, 2.88, 3.0]}, "next_atom_beyond_those_A": 3.65, "Voronoi_volume_A3": 15.2, "from_the_nearest_Mo_site_A": 0.95, "Bader_charge_e": -1.02}, "over_the_lowest_form_eV": {"r²SCAN": 0.01}}], "lowest_form_over_the_lowest_state_of_Rh_here_eV": {"r²SCAN": 0.0, "PBEsol": 0.0, "RPBE": 0.0}}, {"defect": "Rh in place of Mo, with one Mo vacancy", "searched": {"PET-MAD": {"starts": 329, "forms": 379, "paths": 749}, "r²SCAN": {"forms": 51, "paths": 23, "further_tops_looked_at": 42}}, "forms": [{"form": "A", "Rh": {"height_A": 1.08, "neighbours_A": {"Mo": [2.57, 2.58, 2.68, 2.68, 2.73, 2.79, 2.87, 2.87, 3.01, 3.09, 3.16, 3.22]}, "next_atom_beyond_those_A": 4.16, "Voronoi_volume_A3": 16.0, "from_the_nearest_Mo_site_A": 0.27, "Bader_charge_e": -1.04}, "emptiest_Mo_site_before_it_was_emptied": {"height_A": 0.29, "neighbours_A": {"Mo": [2.51, 2.57, 2.59, 2.64, 2.72, 2.76, 2.78, 2.94, 3.03]}, "next_atom_beyond_those_A": 3.26, "Voronoi_volume_A3": 15.8}, "nearest_atom_to_that_site_now_A": 1.52, "Rh_to_that_A": 3.2, "host_atoms_well_off_their_sites": 3, "over_the_lowest_form_eV": {"r²SCAN": 0.0}}, {"form": "B", "Rh": {"height_A": 1.07, "neighbours_A": {"Mo": [2.58, 2.58, 2.67, 2.69, 2.72, 2.8, 2.87, 2.87, 3.02, 3.09, 3.15, 3.22]}, "next_atom_beyond_those_A": 4.17, "Voronoi_volume_A3": 16.0, "from_the_nearest_Mo_site_A": 0.3, "Bader_charge_e": -1.05}, "emptiest_Mo_site_before_it_was_emptied": {"height_A": 0.13, "neighbours_A": {"Mo": [2.51, 2.57, 2.58, 2.64, 2.73, 2.82, 2.86, 3.0, 3.04]}, "next_atom_beyond_those_A": 3.26, "Voronoi_volume_A3": 16.4}, "nearest_atom_to_that_site_now_A": 1.38, "Rh_to_that_A": 5.17, "host_atoms_well_off_their_sites": 1, "over_the_lowest_form_eV": {"r²SCAN": 0.05}}, {"form": "C", "Rh": {"height_A": 1.07, "neighbours_A": {"Mo": [2.59, 2.59, 2.66, 2.69, 2.72, 2.8, 2.86, 2.87, 3.0, 3.09, 3.15, 3.23]}, "next_atom_beyond_those_A": 4.18, "Voronoi_volume_A3": 16.0, "from_the_nearest_Mo_site_A": 0.3, "Bader_charge_e": -1.05}, "emptiest_Mo_site_before_it_was_emptied": {"height_A": 0.13, "neighbours_A": {"Mo": [2.51, 2.57, 2.58, 2.64, 2.73, 2.82, 2.86, 3.0, 3.04]}, "next_atom_beyond_those_A": 3.26, "Voronoi_volume_A3": 16.4}, "nearest_atom_to_that_site_now_A": 1.53, "Rh_to_that_A": 3.49, "host_atoms_well_off_their_sites": 2, "over_the_lowest_form_eV": {"r²SCAN": 0.05}}, {"form": "D", "Rh": {"height_A": 1.08, "neighbours_A": {"Mo": [2.56, 2.57, 2.67, 2.7, 2.72, 2.78, 2.88, 2.9, 3.02, 3.06, 3.16, 3.27]}, "next_atom_beyond_those_A": 4.13, "Voronoi_volume_A3": 16.0, "from_the_nearest_Mo_site_A": 0.28, "Bader_charge_e": -1.05}, "emptiest_Mo_site_before_it_was_emptied": {"height_A": 0.29, "neighbours_A": {"Mo": [2.51, 2.57, 2.59, 2.64, 2.72, 2.76, 2.78, 2.94, 3.03]}, "next_atom_beyond_those_A": 3.26, "Voronoi_volume_A3": 15.8}, "nearest_atom_to_that_site_now_A": 1.48, "Rh_to_that_A": 3.21, "host_atoms_well_off_their_sites": 3, "over_the_lowest_form_eV": {"r²SCAN": 0.09}}, {"form": "E", "Rh": {"height_A": 1.05, "neighbours_A": {"Mo": [2.62, 2.62, 2.65, 2.65, 2.75, 2.76, 2.91, 2.92, 2.96, 3.06, 3.11, 3.13, 3.35]}, "next_atom_beyond_those_A": 4.11, "Voronoi_volume_A3": 15.7, "from_the_nearest_Mo_site_A": 0.05, "Bader_charge_e": -1.04}, "emptiest_Mo_site_before_it_was_emptied": {"height_A": 0.29, "neighbours_A": {"Mo": [2.51, 2.57, 2.59, 2.64, 2.72, 2.76, 2.78, 2.94, 3.03]}, "next_atom_beyond_those_A": 3.26, "Voronoi_volume_A3": 15.8}, "nearest_atom_to_that_site_now_A": 1.64, "Rh_to_that_A": 4.26, "host_atoms_well_off_their_sites": 1, "over_the_lowest_form_eV": {"r²SCAN": 0.61}}, {"form": "F", "Rh": {"height_A": 0.99, "neighbours_A": {"Mo": [2.73, 2.84, 2.84, 2.86, 2.9, 2.95, 2.96, 3.06, 3.09, 3.1, 3.13, 3.14, 3.19]}, "next_atom_beyond_those_A": 3.59, "Voronoi_volume_A3": 18.0, "from_the_nearest_Mo_site_A": 0.43, "Bader_charge_e": -0.8}, "emptiest_Mo_site_before_it_was_emptied": {"height_A": 0.29, "neighbours_A": {"Mo": [2.51, 2.57, 2.59, 2.64, 2.72, 2.76, 2.78, 2.94, 3.03]}, "next_atom_beyond_those_A": 3.26, "Voronoi_volume_A3": 15.8}, "nearest_atom_to_that_site_now_A": 1.51, "Rh_to_that_A": 6.61, "host_atoms_well_off_their_sites": 2, "over_the_lowest_form_eV": {"r²SCAN": 0.64}}, {"form": "G", "Rh": {"height_A": 0.99, "neighbours_A": {"Mo": [2.72, 2.76, 2.81, 2.87, 2.89, 2.93, 3.01, 3.03, 3.11, 3.14, 3.16, 3.16, 3.17]}, "next_atom_beyond_those_A": 3.59, "Voronoi_volume_A3": 17.9, "from_the_nearest_Mo_site_A": 0.43, "Bader_charge_e": -0.8}, "emptiest_Mo_site_before_it_was_emptied": {"height_A": 0.29, "neighbours_A": {"Mo": [2.51, 2.57, 2.59, 2.64, 2.72, 2.76, 2.78, 2.94, 3.03]}, "next_atom_beyond_those_A": 3.26, "Voronoi_volume_A3": 15.8}, "nearest_atom_to_that_site_now_A": 1.54, "Rh_to_that_A": 6.56, "host_atoms_well_off_their_sites": 2, "over_the_lowest_form_eV": {"r²SCAN": 0.71}}, {"form": "H", "Rh": {"height_A": 0.47, "neighbours_A": {"Mo": [2.51, 2.56, 2.57, 2.64, 2.66, 2.72, 2.76, 2.8, 2.92, 3.01]}, "next_atom_beyond_those_A": 3.64, "Voronoi_volume_A3": 15.4, "from_the_nearest_Mo_site_A": 0.4, "Bader_charge_e": -1.05}, "emptiest_Mo_site_before_it_was_emptied": {"height_A": 1.41, "neighbours_A": {"Mo": [2.7, 2.77, 2.8, 2.8, 2.84, 2.9, 3.04, 3.09, 3.15, 3.26, 3.27, 3.29, 3.3, 3.33, 3.34]}, "next_atom_beyond_those_A": 4.37, "Voronoi_volume_A3": 18.1}, "nearest_atom_to_that_site_now_A": 2.67, "Rh_to_that_A": 3.66, "over_the_lowest_form_eV": {"r²SCAN": 2.43}}, {"form": "I", "Rh": {"height_A": 1.05, "neighbours_A": {"Mo": [2.75, 2.78, 2.83, 2.88, 2.89, 2.98, 3.0, 3.02, 3.02, 3.06, 3.11, 3.23]}, "next_atom_beyond_those_A": 3.53, "Voronoi_volume_A3": 18.5, "from_the_nearest_Mo_site_A": 0.39, "Bader_charge_e": -0.86}, "emptiest_Mo_site_before_it_was_emptied": {"height_A": 1.43, "neighbours_A": {"Mo": [2.7, 2.75, 2.79, 2.8, 2.81, 2.86, 2.89, 3.09, 3.17, 3.27, 3.3, 3.3, 3.32, 3.32, 3.39]}, "next_atom_beyond_those_A": 4.27, "Voronoi_volume_A3": 17.8}, "nearest_atom_to_that_site_now_A": 2.54, "Rh_to_that_A": 3.2, "over_the_lowest_form_eV": {"r²SCAN": 2.74}}], "main_hops": [{"hop": 1, "between_forms": ["one that isn't listed", "one that isn't listed"], "atoms_that_move_A": [["Mo", 2.16]], "Mo_at_the_top": {"height_A": 0.02, "neighbours_A": {"Mo": [2.56, 2.59, 2.65, 2.66], "Rh": [2.59]}, "next_atom_beyond_those_A": 3.1, "Voronoi_volume_A3": 18.4, "Bader_charge_e": 0.15}, "top_over_the_lowest_form_eV": {"r²SCAN": 2.12}}, {"hop": 2, "between_forms": ["one that isn't listed", "one that isn't listed"], "atoms_that_move_A": [["Mo", 2.23], ["Mo", 0.8]], "Mo_at_the_top": {"height_A": 0.01, "neighbours_A": {"Mo": [2.57, 2.6, 2.62, 2.66, 3.03, 3.15, 3.19, 3.22, 3.23], "Rh": [2.64]}, "next_atom_beyond_those_A": 3.73, "Voronoi_volume_A3": 18.4, "Bader_charge_e": 0.15}, "top_over_the_lowest_form_eV": {"r²SCAN": 2.15}}, {"hop": 3, "between_forms": ["one that isn't listed", "one that isn't listed"], "atoms_that_move_A": [["Mo", 2.4]], "Mo_at_the_top": {"height_A": 0.02, "neighbours_A": {"Mo": [2.55, 2.59, 2.64, 2.65], "Rh": [2.59]}, "next_atom_beyond_those_A": 3.11, "Voronoi_volume_A3": 18.4, "Bader_charge_e": 0.14}, "top_over_the_lowest_form_eV": {"r²SCAN": 2.18}}, {"hop": 4, "between_forms": ["E", "B"], "atoms_that_move_A": [["Rh", 2.64], ["Mo", 2.64]], "Rh_at_the_top": {"height_A": 0.37, "neighbours_A": {"Mo": [2.54, 2.58, 2.58, 2.59, 2.61, 2.68, 2.72, 2.9, 2.98]}, "next_atom_beyond_those_A": 3.58, "Voronoi_volume_A3": 15.8, "Bader_charge_e": -1.01}, "top_over_its_two_ends_eV": {"r²SCAN": [1.56, 2.13]}, "top_over_the_lowest_form_eV": {"r²SCAN": 2.18}}, {"hop": 5, "between_forms": ["H", "F"], "atoms_that_move_A": [["Rh", 3.4], ["Mo", 2.41], ["Mo", 1.77], ["Mo", 1.22]], "Rh_at_the_top": {"height_A": 0.08, "neighbours_A": {"Mo": [2.51, 2.53, 2.54, 2.62, 2.75, 2.81, 2.95, 3.04]}, "next_atom_beyond_those_A": 3.46, "Voronoi_volume_A3": 18.3, "Bader_charge_e": -0.88}, "top_over_its_two_ends_eV": {"r²SCAN": [0.5, 2.28]}, "top_over_the_lowest_form_eV": {"r²SCAN": 2.92}}, {"hop": 6, "between_forms": ["G", "I"], "atoms_that_move_A": [["Mo", 2.68], ["Mo", 1.17], ["Mo", 0.91]], "Mo_at_the_top": {"height_A": 0.38, "neighbours_A": {"Mo": [2.53, 2.53, 2.6, 2.66, 2.71, 2.9, 3.16]}, "next_atom_beyond_those_A": 3.17, "Voronoi_volume_A3": 19.4, "Bader_charge_e": 0.03}, "top_over_its_two_ends_eV": {"r²SCAN": [2.27, 0.24]}, "top_over_the_lowest_form_eV": {"r²SCAN": 2.98}}], "lowest_route_along_[001]": {"highest_hop": 4, "migration_barrier_eV": {"r²SCAN": 2.18, "PBEsol": 2.21, "RPBE": 2.06}}, "lowest_route_along_[1-20]": {"hops_in_a_repeat": 12, "repeat_A": {"[001]": 0.0, "[1-20]": 7.05}, "highest_hop": 6, "migration_barrier_eV": {"r²SCAN": 2.98, "PBEsol": 3.08, "RPBE": 2.76}}}, {"defect": "Rh as an interstitial, or on a site beside an interstitial Mo atom", "searched": {"PET-MAD": {"starts": 338, "forms": 147, "paths": 1478}, "r²SCAN": {"forms": 15, "paths": 8, "further_tops_looked_at": 36}}, "forms": [{"form": "A", "Rh": {"height_A": 0.0, "neighbours_A": {"Mo": [2.32, 2.32, 2.61, 2.61, 2.79, 2.8, 2.89, 2.89, 2.92, 2.92]}, "next_atom_beyond_those_A": 3.82, "Voronoi_volume_A3": 14.5, "from_the_nearest_Mo_site_A": 1.75, "Bader_charge_e": -1.13}, "over_the_lowest_form_eV": {"r²SCAN": 0.0}}, {"form": "B", "Rh": {"height_A": 0.0, "neighbours_A": {"Mo": [2.32, 2.32, 2.6, 2.61, 2.8, 2.8, 2.89, 2.89, 2.92, 2.92]}, "next_atom_beyond_those_A": 3.81, "Voronoi_volume_A3": 14.5, "from_the_nearest_Mo_site_A": 1.69, "Bader_charge_e": -1.12}, "over_the_lowest_form_eV": {"r²SCAN": 0.09}}, {"form": "C", "Rh": {"height_A": 0.01, "neighbours_A": {"Mo": [2.32, 2.32, 2.6, 2.61, 2.8, 2.8, 2.88, 2.89, 2.92, 2.92]}, "next_atom_beyond_those_A": 3.82, "Voronoi_volume_A3": 14.5, "from_the_nearest_Mo_site_A": 1.68, "Bader_charge_e": -1.13}, "over_the_lowest_form_eV": {"r²SCAN": 0.09}}, {"form": "D", "Rh": {"height_A": 0.25, "neighbours_A": {"Mo": [2.34, 2.41, 2.42, 2.62, 2.71, 2.74]}, "next_atom_beyond_those_A": 3.09, "Voronoi_volume_A3": 15.5, "from_the_nearest_Mo_site_A": 1.78, "Bader_charge_e": -0.97}, "over_the_lowest_form_eV": {"r²SCAN": 0.39}}, {"form": "E", "Rh": {"height_A": 0.63, "neighbours_A": {"Mo": [2.54, 2.57, 2.58, 2.58, 2.6, 2.61, 2.67, 2.68, 2.86, 3.02, 3.28]}, "next_atom_beyond_those_A": 4.08, "Voronoi_volume_A3": 14.1, "from_the_nearest_Mo_site_A": 0.59, "Bader_charge_e": -1.1}, "Mo_atom_farthest_off_a_site": {"height_A": 0.09, "neighbours_A": {"Mo": [2.29, 2.47, 2.49, 2.7, 2.9], "Rh": [2.54]}, "next_atom_beyond_those_A": 3.11, "Voronoi_volume_A3": 15.5, "from_the_nearest_Mo_site_A": 1.67}, "Rh_to_that_A": 2.54, "host_atoms_well_off_their_sites": 1, "over_the_lowest_form_eV": {"r²SCAN": 0.4}}, {"form": "F", "Rh": {"height_A": 1.2, "neighbours_A": {"Mo": [2.61, 2.61, 2.66, 2.71, 2.71, 2.85, 2.86, 2.89, 2.92, 3.05, 3.06, 3.12, 3.26]}, "next_atom_beyond_those_A": 3.95, "Voronoi_volume_A3": 15.7, "from_the_nearest_Mo_site_A": 0.19, "Bader_charge_e": -0.98}, "Mo_atom_farthest_off_a_site": {"height_A": 0.08, "neighbours_A": {"Mo": [2.3, 2.35]}, "next_atom_beyond_those_A": 2.61, "Voronoi_volume_A3": 14.8, "from_the_nearest_Mo_site_A": 1.6}, "Rh_to_that_A": 2.71, "host_atoms_well_off_their_sites": 1, "over_the_lowest_form_eV": {"r²SCAN": 0.95}}], "main_hops": [{"hop": 1, "between_forms": ["D", "B"], "atoms_that_move_A": [["Rh", 0.86]], "Rh_at_the_top": {"height_A": 0.17, "neighbours_A": {"Mo": [2.31, 2.36, 2.55, 2.57, 2.72, 2.83]}, "next_atom_beyond_those_A": 2.95, "Voronoi_volume_A3": 15.4, "Bader_charge_e": -1.0}, "top_over_its_two_ends_eV": {"r²SCAN": [0.06, 0.37]}, "top_over_the_lowest_form_eV": {"r²SCAN": 0.45}}, {"hop": 2, "between_forms": ["A", "D"], "atoms_that_move_A": [["Rh", 3.95]], "Rh_at_the_top": {"height_A": 0.17, "neighbours_A": {"Mo": [2.31, 2.35, 2.56, 2.56, 2.72, 2.84]}, "next_atom_beyond_those_A": 3.0, "Voronoi_volume_A3": 15.4, "Bader_charge_e": -0.99}, "top_over_its_two_ends_eV": {"r²SCAN": [0.49, 0.1]}, "top_over_the_lowest_form_eV": {"r²SCAN": 0.49}}, {"hop": 3, "between_forms": ["B", "D"], "atoms_that_move_A": [["Rh", 3.95]], "Rh_at_the_top": {"height_A": 0.19, "neighbours_A": {"Mo": [2.31, 2.38, 2.5, 2.6, 2.74, 2.78, 2.88]}, "next_atom_beyond_those_A": 3.06, "Voronoi_volume_A3": 15.4, "Bader_charge_e": -0.99}, "top_over_its_two_ends_eV": {"r²SCAN": [0.42, 0.12]}, "top_over_the_lowest_form_eV": {"r²SCAN": 0.51}}, {"hop": 4, "between_forms": ["E", "F"], "atoms_that_move_A": [["Mo", 2.51], ["Rh", 2.51], ["Mo", 2.16]], "Rh_at_the_top": {"height_A": 0.76, "neighbours_A": {"Mo": [2.52, 2.53, 2.55, 2.6, 2.63, 2.77, 2.8, 3.03]}, "next_atom_beyond_those_A": 3.2, "Voronoi_volume_A3": 16.1, "Bader_charge_e": -0.94}, "top_over_its_two_ends_eV": {"r²SCAN": [1.8, 1.25]}, "top_over_the_lowest_form_eV": {"r²SCAN": 2.2}}, {"hop": 5, "between_forms": ["F", "F"], "atoms_that_move_A": [["Mo", 2.86], ["Mo", 2.77], ["Mo", 2.76]], "Mo_at_the_top": {"height_A": 0.76, "neighbours_A": {"Mo": [2.32, 2.47, 2.55, 2.76, 2.93, 2.97], "Rh": [2.62]}, "next_atom_beyond_those_A": 3.04, "Voronoi_volume_A3": 15.6, "Bader_charge_e": 0.01}, "top_over_its_two_ends_eV": {"r²SCAN": [1.4, 1.4]}, "top_over_the_lowest_form_eV": {"r²SCAN": 2.35}}], "lowest_route_along_[001]": {"hops_in_a_repeat": 4, "repeat_A": {"[001]": 12.6, "[1-20]": 0.0}, "highest_hop": 3, "migration_barrier_eV": {"r²SCAN": 0.51, "PBEsol": 0.43, "RPBE": 0.4}}, "lowest_route_along_[1-20]": {"hops_in_a_repeat": 7, "repeat_A": {"[001]": 0.0, "[1-20]": 7.05}, "highest_hop": 5, "migration_barrier_eV": {"r²SCAN": 2.35, "PBEsol": 2.12, "RPBE": 2.07}}}], "result": {"in the perfect crystal": {"carried_in_r²SCAN_by": "Rh in place of Mo, with one Mo vacancy", "activation_energy_eV": {"r²SCAN": 3.88, "PBEsol": 3.7, "RPBE": 3.46}}, "along [001]": {"carried_in_r²SCAN_by": "Rh as an interstitial, or on a site beside an interstitial Mo atom", "activation_energy_eV": {"r²SCAN": 1.77, "PBEsol": 1.87, "RPBE": 1.69}}, "along [1-20]": {"carried_in_r²SCAN_by": "Rh in place of Mo, with one Mo vacancy", "activation_energy_eV": {"r²SCAN": 3.41, "PBEsol": 3.5, "RPBE": 3.11}}, "segregation_energy_eV_negative_if_bound": {"r²SCAN": -1.18, "PBEsol": -1.12, "RPBE": -1.09}, "easiest_top_over_the_lowest_state_in_the_perfect_crystal_eV": {"r²SCAN": 0.59, "PBEsol": 0.75, "RPBE": 0.6}, "easiest_direction_less_the_perfect_crystal_eV": {"r²SCAN": -2.11, "PBEsol": -1.83, "RPBE": -1.76}, "agreement": "The methods agree on the sign. In r²SCAN, PBEsol and RPBE the activation energy is lower along the boundary. They span 0.35 eV, or 17% of the largest.", "with_the_segregation_energy_counted": {"about": "That difference plus the segregation energy is the change in the activation energy of the flux of Rh, while it's dilute and in equilibrium with the perfect crystal. A strongly bound one soon fills its sites, and then gains less.", "easiest_direction_less_the_perfect_crystal_eV": {"r²SCAN": -3.29, "PBEsol": -2.96, "RPBE": -2.86}, "agreement": "The methods agree on the sign. In r²SCAN, PBEsol and RPBE that flux has a lower activation energy along the boundary. They span 0.43 eV, or 13% of the largest."}, "log10_rates": {"about": "The common logarithm of (kT/h) exp(−E/kT), per second, with that activation energy as E. The prefactor is assumed, and entropies and correlation are left out, so it may be off by a few powers of ten.", "at_100_C": {"easiest direction": {"r²SCAN": -11.0, "PBEsol": -12.4, "RPBE": -9.9, "spread": 2.5}, "perfect crystal": {"r²SCAN": -39.5, "PBEsol": -37.1, "RPBE": -33.8, "spread": 5.7}}, "at_400_C": {"easiest direction": {"r²SCAN": -0.1, "PBEsol": -0.9, "RPBE": 0.5, "spread": 1.4}, "perfect crystal": {"r²SCAN": -15.9, "PBEsol": -14.6, "RPBE": -12.8, "spread": 3.1}}}}, "structures": {"of": "Rh as an interstitial, or on a site beside an interstitial Mo atom, at the boundary, relaxed in r²SCAN", "cell_A": [[12.6031, 0.0, 0.0], [0.0, 7.0453, 0.0], [0.0, 0.0, 26.1918]], "boundary_at_z_A": 13.1, "symbols": "Mo Mo Mo Mo Mo Mo Mo Mo Mo Mo Mo Mo Mo Mo Mo Mo Mo Mo Mo Mo Mo Mo Mo Mo Mo Mo Mo Mo Mo Mo Mo Mo Mo Mo Mo Mo Mo Mo Mo Mo Mo Mo Mo Mo Mo Mo Mo Mo Mo Mo Mo Mo Mo Mo Mo Mo Mo Mo Mo Mo Mo Mo Mo Mo Mo Mo Mo Mo Mo Mo Mo Mo Mo Mo Mo Mo Mo Mo Mo Mo Mo Mo Mo Mo Mo Mo Mo Mo Mo Mo Mo Mo Mo Mo Mo Mo Mo Mo Mo Mo Mo Mo Mo Mo Mo Mo Mo Mo Mo Mo Mo Mo Mo Mo Mo Mo Mo Mo Mo Mo Mo Mo Mo Mo Mo Mo Mo Mo Mo Mo Mo Mo Mo Mo Mo Mo Mo Mo Mo Mo Mo Mo Mo Mo Mo Mo Rh", "lowest_form_A": [[9.45, 1.68, 0.0], [4.4, 1.76, 0.13], [6.96, 1.77, 0.29], [11.81, 4.15, 1.01], [2.4, 4.18, 1.03], [8.64, 4.18, 1.04], [5.54, 4.22, 1.05], [0.78, 6.44, 1.41], [10.29, 6.4, 1.43], [3.93, 6.38, 1.48], [7.13, 6.35, 1.51], [11.78, 6.35, 24.68], [2.38, 6.38, 24.72], [8.61, 6.4, 24.76], [5.52, 6.44, 24.79], [0.76, 4.22, 25.15], [10.26, 4.18, 25.15], [3.9, 4.18, 25.16], [7.09, 4.15, 25.18], [11.94, 1.77, 25.9], [1.9, 1.76, 26.06], [11.84, 1.42, 2.26], [2.46, 1.41, 2.36], [8.68, 1.39, 2.44], [5.56, 1.39, 2.48], [0.84, 3.53, 3.01], [10.27, 3.52, 3.02], [4.01, 3.54, 3.06], [7.12, 3.53, 3.08], [11.88, 5.67, 3.63], [2.43, 5.67, 3.68], [8.72, 5.66, 3.7], [5.57, 5.66, 3.73], [0.86, 0.7, 4.37], [10.31, 0.69, 4.39], [4.0, 0.7, 4.44], [7.15, 0.7, 4.45], [11.89, 2.84, 5.07], [2.45, 2.84, 5.11], [8.73, 2.84, 5.14], [5.59, 2.84, 5.18], [0.88, 4.94, 5.77], [10.32, 4.93, 5.77], [4.03, 4.94, 5.83], [7.17, 4.95, 5.85], [11.91, 7.05, 6.44], [2.46, 0.01, 6.5], [8.75, 7.04, 6.53], [5.6, 0.0, 6.57], [0.9, 2.12, 7.17], [10.33, 2.12, 7.18], [4.04, 2.12, 7.25], [7.17, 2.11, 7.26], [11.92, 4.23, 7.84], [2.48, 4.22, 7.88], [8.76, 4.22, 7.93], [5.62, 4.23, 7.98], [0.92, 6.36, 8.57], [10.35, 6.33, 8.55], [4.07, 6.36, 8.65], [7.21, 6.35, 8.68], [11.98, 1.42, 9.19], [2.49, 1.41, 9.34], [8.79, 1.39, 9.32], [5.63, 1.38, 9.41], [0.9, 3.53, 9.95], [10.37, 3.54, 9.96], [4.04, 3.52, 10.04], [7.22, 3.53, 10.07], [11.98, 5.66, 10.55], [2.48, 5.66, 10.6], [8.86, 5.64, 10.72], [5.64, 5.63, 10.84], [0.97, 0.7, 11.55], [10.62, 0.72, 11.17], [4.06, 0.66, 11.65], [7.13, 0.61, 11.62], [11.94, 2.8, 11.96], [2.4, 2.92, 12.05], [8.78, 2.76, 12.01], [5.57, 2.9, 12.09], [0.72, 5.3, 12.77], [10.81, 4.96, 12.98], [3.15, 5.49, 13.09], [8.1, 4.95, 13.21], [5.59, 5.3, 13.42], [0.74, 2.9, 14.1], [10.13, 2.76, 14.18], [3.9, 2.92, 14.14], [6.96, 2.8, 14.24], [11.78, 0.61, 14.57], [2.24, 0.66, 14.54], [8.29, 0.72, 15.02], [5.33, 0.7, 14.64], [0.67, 5.62, 15.36], [10.05, 5.64, 15.46], [3.83, 5.66, 15.59], [6.93, 5.65, 15.64], [11.68, 3.52, 16.12], [2.26, 3.52, 16.15], [8.54, 3.54, 16.23], [5.4, 3.53, 16.24], [0.67, 1.38, 16.78], [10.12, 1.39, 16.87], [3.82, 1.41, 16.85], [6.93, 1.42, 17.0], [11.7, 6.34, 17.51], [2.24, 6.36, 17.54], [8.56, 6.33, 17.64], [5.38, 6.36, 17.63], [0.68, 4.22, 18.22], [10.14, 4.22, 18.26], [3.82, 4.22, 18.31], [6.98, 4.23, 18.36], [11.73, 2.11, 18.93], [2.26, 2.12, 18.94], [8.57, 2.12, 19.01], [5.4, 2.12, 19.02], [0.7, 0.0, 19.62], [10.15, 7.04, 19.67], [3.84, 0.01, 19.69], [7.0, 7.05, 19.75], [11.74, 4.94, 20.34], [2.28, 4.94, 20.36], [8.59, 4.93, 20.42], [5.43, 4.94, 20.42], [0.71, 2.84, 21.01], [10.17, 2.84, 21.05], [3.85, 2.84, 21.08], [7.01, 2.84, 21.12], [11.76, 0.7, 21.74], [2.3, 0.7, 21.76], [8.59, 0.69, 21.8], [5.44, 0.7, 21.82], [0.73, 5.66, 22.46], [10.19, 5.66, 22.49], [3.88, 5.67, 22.51], [7.03, 5.67, 22.56], [11.78, 3.53, 23.11], [2.3, 3.54, 23.14], [8.64, 3.52, 23.17], [5.46, 3.52, 23.18], [0.74, 1.38, 23.72], [10.22, 1.39, 23.75], [3.84, 1.41, 23.83], [7.06, 1.42, 23.93], [9.45, 0.13, 13.09]], "top_of_the_easiest_route_A": [[9.45, 1.68, 0.0], [4.4, 1.76, 0.13], [6.96, 1.77, 0.29], [11.81, 4.15, 1.01], [2.4, 4.18, 1.03], [8.64, 4.18, 1.04], [5.54, 4.22, 1.05], [0.78, 6.44, 1.41], [10.29, 6.4, 1.43], [3.93, 6.38, 1.48], [7.13, 6.35, 1.51], [11.78, 6.35, 24.68], [2.38, 6.38, 24.72], [8.61, 6.4, 24.76], [5.52, 6.44, 24.79], [0.76, 4.22, 25.15], [10.26, 4.18, 25.15], [3.9, 4.18, 25.16], [7.09, 4.15, 25.18], [11.94, 1.77, 25.9], [1.9, 1.76, 26.06], [11.81, 1.43, 2.26], [2.42, 1.42, 2.36], [8.65, 1.4, 2.43], [5.52, 1.4, 2.47], [0.81, 3.54, 3.01], [10.24, 3.54, 3.02], [3.96, 3.55, 3.06], [7.08, 3.54, 3.07], [11.82, 5.68, 3.64], [2.37, 5.68, 3.68], [8.67, 5.67, 3.69], [5.51, 5.67, 3.72], [0.79, 0.72, 4.38], [10.25, 0.71, 4.39], [3.93, 0.72, 4.43], [7.09, 0.72, 4.44], [11.81, 2.86, 5.08], [2.36, 2.86, 5.12], [8.66, 2.86, 5.13], [5.5, 2.86, 5.17], [0.78, 4.96, 5.77], [10.23, 4.96, 5.78], [3.93, 4.97, 5.82], [7.08, 4.97, 5.82], [11.81, 7.08, 6.45], [2.35, 0.03, 6.52], [8.65, 7.08, 6.51], [5.49, 0.03, 6.54], [0.77, 2.15, 7.19], [10.22, 2.14, 7.19], [3.92, 2.15, 7.24], [7.07, 2.15, 7.24], [11.8, 4.26, 7.85], [2.35, 4.26, 7.91], [8.64, 4.25, 7.88], [5.5, 4.26, 7.94], [0.77, 6.38, 8.57], [10.2, 6.39, 8.58], [3.91, 6.38, 8.64], [7.06, 6.4, 8.63], [11.75, 1.46, 9.22], [2.33, 1.42, 9.32], [8.64, 1.45, 9.34], [5.51, 1.44, 9.33], [0.75, 3.6, 9.96], [10.2, 3.57, 9.97], [3.91, 3.59, 10.03], [7.09, 3.56, 10.02], [11.74, 5.69, 10.57], [2.34, 5.64, 10.73], [8.65, 5.7, 10.59], [5.58, 5.69, 10.72], [0.48, 0.76, 11.27], [10.16, 0.73, 11.58], [4.1, 0.71, 11.43], [7.08, 0.72, 11.66], [11.75, 2.9, 12.0], [2.28, 2.86, 11.95], [8.68, 2.91, 12.06], [5.54, 2.92, 12.06], [0.11, 5.26, 13.02], [10.21, 5.33, 12.79], [2.61, 4.82, 13.55], [7.62, 5.39, 12.99], [5.14, 5.34, 13.26], [0.82, 2.74, 14.13], [10.26, 2.9, 14.11], [3.97, 2.71, 14.17], [7.07, 2.9, 14.14], [11.84, 0.59, 14.54], [2.48, 0.66, 15.16], [8.73, 0.62, 14.52], [5.59, 0.65, 14.62], [0.85, 5.59, 15.55], [10.28, 5.61, 15.37], [4.01, 5.6, 15.65], [7.09, 5.63, 15.51], [11.86, 3.5, 16.13], [2.4, 3.48, 16.27], [8.69, 3.5, 16.15], [5.53, 3.49, 16.21], [0.79, 1.37, 16.92], [10.27, 1.36, 16.76], [4.03, 1.38, 17.0], [7.14, 1.37, 16.82], [11.83, 6.32, 17.54], [2.39, 6.28, 17.7], [8.7, 6.33, 17.53], [5.57, 6.32, 17.61], [0.8, 4.19, 18.29], [10.26, 4.2, 18.23], [3.98, 4.19, 18.35], [7.13, 4.2, 18.29], [11.81, 2.09, 18.95], [2.39, 2.08, 19.03], [8.68, 2.09, 18.94], [5.56, 2.09, 19.01], [0.79, -0.02, 19.68], [10.24, 7.03, 19.63], [3.97, -0.03, 19.74], [7.12, 7.03, 19.69], [11.82, 4.92, 20.36], [2.38, 4.91, 20.43], [8.68, 4.92, 20.37], [5.55, 4.92, 20.42], [0.78, 2.82, 21.05], [10.24, 2.82, 21.02], [3.96, 2.81, 21.11], [7.11, 2.82, 21.09], [11.81, 0.68, 21.75], [2.38, 0.67, 21.79], [8.66, 0.68, 21.77], [5.54, 0.68, 21.82], [0.78, 5.64, 22.48], [10.24, 5.64, 22.47], [3.95, 5.65, 22.53], [7.1, 5.66, 22.53], [11.82, 3.51, 23.12], [2.34, 3.51, 23.16], [8.68, 3.52, 23.16], [5.51, 3.51, 23.19], [0.78, 1.37, 23.73], [10.25, 1.38, 23.74], [3.88, 1.39, 23.85], [7.1, 1.41, 23.92], [2.13, 7.3, 12.91]]}, "notes_on_the_results": {"doubts": ["For Rh in place of Mo, with one Mo vacancy, at the boundary: in this narrow cell it can travel through its periodic image, by a closed row of displaced atoms or by leaving a part of itself behind, which is no lone defect's route. Such forms, and the hops whose proposed paths do so, were set aside. ", "For Rh in place of Mo, with one Mo vacancy, at the boundary: its highest hop along [001] moves 2 atoms at once, by 5.3 Å in all, in a cell only 7.0 Å wide, so its barrier may depend on that width.", "For Rh as an interstitial, or on a site beside an interstitial Mo atom, at the boundary: in this narrow cell it can travel through its periodic image, by a closed row of displaced atoms or by leaving a part of itself behind, which is no lone defect's route. Such forms, and the hops whose proposed paths do so, were set aside. ", "For Rh as an interstitial, or on a site beside an interstitial Mo atom, at the boundary: its highest hop along [1-20] moves 3 atoms at once, by 8.4 Å in all, in a cell only 7.0 Å wide, so its barrier may depend on that width."]}, "run_times": ["search for forms and paths on the learned potential PET-MAD, 41 runs (127 to 147 atoms): 1 to 4,445 s each on 8 vCPUs (AMD EPYC 9755).", "search for forms and paths on the learned potential PET-MAD, 4 runs (145 to 147 atoms): 2,465 to 9,002 s each on 16 vCPUs (AMD EPYC 9755).", "force constants on the learned potential PET-MAD, from which DFT's optimiser starts, 34 runs (145 to 147 atoms): 39 to 453 s each on 8 vCPUs (AMD EPYC 9755).", "r²SCAN relaxations of forms, paths and saddles in the DFT code, 48 runs (145 to 147 atoms): 11 to 346 s each on one H100.", "r²SCAN single point, with a search for lower electronic states, in the DFT code, 33 runs (127 to 147 atoms): 34 to 69 s each on one H100.", "PBEsol stresses of the perfect crystal, for its lattice, in the DFT code (1 atoms): 5 s on 16 vCPUs (AMD EPYC).", "PBEsol single point, with a search for lower electronic states, in the DFT code, 16 runs (127 to 147 atoms): 24 to 37 s each on one H100.", "RPBE stresses of the perfect crystal, for its lattice, in the DFT code (1 atoms): 4 s on 16 vCPUs (AMD EPYC).", "RPBE single point, with a search for lower electronic states, in the DFT code, 16 runs (127 to 147 atoms): 19 to 34 s each on one H100.", "r²SCAN single point, with a search for lower electronic states, in the DFT code (146 atoms): 46 s on one H200.", "r²SCAN relaxations of forms, paths and saddles in the DFT code, 5 runs (127 to 128 atoms): 429 to 1,206 s each on 8 vCPUs (AMD EPYC 9755).", "r²SCAN single point, with a search for lower electronic states, in the DFT code (128 atoms): 265 s on 16 vCPUs (AMD EPYC).", "PBEsol single point, with a search for lower electronic states, in the DFT code (128 atoms): 26 s on one H200.", "RPBE single point, with a search for lower electronic states, in the DFT code (128 atoms): 15 s on one H200."]}